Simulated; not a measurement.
{"formula": "Na3BeAlSi2O8", "space_group": "P2_12_12", "property": "effective masses", "method": {"name": "r²SCAN without spin–orbit coupling or phonons, as the bare bands' conductivity masses, averaged over each edge's carriers at 300 K", "program": "The DFT code and BoltzTraP2 26.3.1", "known_error": "We have no test on bands as narrow as its holes', whose masses depend strongly on the functional, and whose real carriers often hop as small polarons, while in our tests the electrons' masses of 12 semiconductors were 8% off HSE06's."}, "notes": ["A carrier's mass is the harmonic mean over directions.", "The distance to the next band is the least at one k-point, among the states within 0.1 eV of the edge.", "Values are capped at 50 mₑ. A heavier mass is only rough, and the interpolation's noise can make it far too light.", "The remaining notes are on the crystal's structure and ground state.", "The gap in r²SCAN is typically 20 to 30% too narrow, by our tests."], "structure": {"cell": {"a": 6.843, "b": 7.173, "c": 7.282}, "sites": [["Na", "2a", 0, 0, 0.0332], ["Na", "4c", 0.2488, 0.213, 0.6765], ["Be", "2a", 0, 0, 0.4319], ["Al", "2b", 0, 0.5, 0.9648], ["Si", "4c", 0.2359, 0.8025, 0.7402], ["O", "4c", 0.0438, 0.6975, 0.8291], ["O", "4c", 0.0822, 0.1638, 0.2928], ["O", "4c", 0.174, 0.914, 0.5573], ["O", "4c", 0.2036, 0.4607, 0.1048]], "relaxed_in": "r²SCAN", "starting_structure": "a calculated one from the Materials Project"}, "values": {"electron_mass_mₑ": 0.5, "electron_masses_by_direction_mₑ": {"along a": 0.49, "along b": 0.51, "along c": 0.51}, "electron_density_of_states_mass_mₑ": 0.5, "effective_density_of_conduction_states_at_300_K_per_cm3": 8.8e+18, "conduction_bottom_at": "Γ", "distance_to_the_next_conduction_band_eV": 2.58, "hole_mass_mₑ": 5.0, "hole_masses_by_direction_mₑ": {"along a": 3.4, "along b": 3.4, "along c": "over 50"}, "hole_density_of_states_mass_mₑ": 15, "effective_density_of_valence_states_at_300_K_per_cm3": 1.4e+21, "valence_top_at": "Γ", "distance_to_the_next_valence_band_eV": 0.0}, "ground_state": {"method": "r²SCAN", "program": "dft", "energy_above_hull_meV_per_atom": 0, "magnetic_order": "none"}, "notes_on_the_results": {"notes": ["Holes, whose edge lies at Γ: 3.36 mₑ along a, 3.37 along b and 280 along c, with a harmonic mean of 5.02. Their density-of-states mass, with all bands and valleys, is 14.8 mₑ. At the edge's own wavevector, the next band lies 0.04 eV lower. Among the states within 0.1 eV of the edge, that vertical distance falls to zero."]}, "run_times": {"this_property": ["r²SCAN single point with band energies, 6 runs (30 atoms, 36 k-points): from 14 s (bands at 36 k-points) to 53 s (bands at 320 k-points) on 16 vCPUs (AMD EPYC), summing to 3.6 min.", "BoltzTraP2, band interpolation and Boltzmann transport (30 atoms, 7 bands, 538 irreducible k-points): 15 s on 4 vCPUs (AMD EPYC).", "Together these used 58 vCPU-minutes."]}}